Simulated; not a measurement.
{"material": "amorphous Si₂₇Sb₈As₇Se₅₈", "family": "infrared chalcogenide glasses", "design": {"base": "Se", "second": "Si", "second_percent": 27, "third": "Sb", "third_percent": 8, "fourth": "As", "fourth_percent": 7}, "nominal_atomic_percent": {"As": 7.0, "Sb": 8.0, "Se": 58.0, "Si": 27.0}, "method": "One cell of this glass, which learned potentials quenched from the melt and DFT then relaxed. One cell's values scatter about the glass's. The melts were cooled under a load, which was chosen to bring six trial glasses near their measured densities. So fast a quench leaves more disorder than a real glass has, and the composition may really crystallise or unmix. VASP then calculated the cells in r²SCAN+rVV10 at one k-point, without spin. A cell counts as relaxed if no force is over 0.15 eV/Å. A learned potential proposes how the ions follow a strain or a field, and directions in which it slides are pinned. That can leave one cell's modulus a fifth too high. The moduli are Voigt's averages, an upper bound. Neighbours are counted within 0.4 Å of the sum of their covalent radii but not across four-membered rings, and their means are over the atoms. The mean bond length averages each kind of bond's median. The formation energy is from the elements' crystals and molecules, whose runs had their own cutoff and k-meshes, with no correction. The electrons' responses are plain r²SCAN's. The spectrum is of independent electrons on a finer mesh, with the empty bands raised by HSE06's shift. Tauc's line is fitted where α is 100,000 to 400,000 per cm. The index is at 1550 nm, from that spectrum alone. The index leaves out the defects' absorption, below the Tauc gap or under 0.25 eV in r²SCAN. A nearly gapless cell's index can be a fifth from the others'.", "check_against_measurements": {"summary": "Against measurements on chalcogenide films and glasses, this method's mean error, and its root-mean-square error in a change, were: density 3% low and 4% (32 cases, and 1 with no value); Young's modulus 14% low and 20% (32 cases); index 7% high and 11% (18 cases); dielectric constant κ 4% high and 24% (8 cases, and 2 with no value); Tauc gap 22% low and 29% (27 cases). Over amorphous materials of all sorts, they were 1% high and 2% for 50 bond lengths, and 1% high and 13% for 53 coordination numbers. Between like materials the Tauc gap did no better than predicting no change. There were too few cases to judge dielectric constant κ. No formation energy or thermal conductivity was compared.", "properties": {"density": {"bar": "met", "least_change_taken_as_resolved": "10%"}, "Young's modulus": {"bar": "missed, with an error in a change of 20%, against a bar of 13% and 44% for predicting no change", "least_change_taken_as_resolved": "22%"}, "refractive index": {"bar": "missed, with an error in a change of 11%, against a bar of 3.5% and 22% for predicting no change", "least_change_taken_as_resolved": "13%"}, "mean bond length": {"bar": "missed, with an error in a change of 2.7% among films, against a bar of 2% and 22% for predicting no change", "least_change_taken_as_resolved": "4%"}, "mean coordination number": {"bar": "missed, with an error in a change of 13% (15% among films), against a bar of 10% and 69% for predicting no change", "least_change_taken_as_resolved": "17%"}}, "failed": {"Tauc gap, between like materials": "an error in a change of 29%, against a bar of 9% and 24% for predicting no change"}}, "atoms_in_the_cell": {"As": 7, "Sb": 9, "Se": 58, "Si": 27}, "density_g_per_cm3": 3.821, "youngs_modulus_gpa": 21.185, "mean_coordination": 2.693, "mean_bond_length_angstrom": 2.377, "formation_energy_ev_per_atom": -0.308, "bulk_modulus_gpa": 14.391, "shear_modulus_gpa": 8.443, "failures": [], "structure_from_the_learned_potential": {"cubic_cell_side_angstrom": 14.456, "positions_angstrom": {"As": [[12.812, 9.112, 6.301], [4.771, 3.784, 5.843], [6.579, 14.099, 9.7], [12.665, 5.049, 7.913], [12.079, 2.882, 4.769], [11.038, 1.735, 8.144], [11.519, 9.457, 13.139]], "Sb": [[9.281, 10.497, 11.896], [4.555, 12.179, 0.15], [14.119, 9.413, 8.677], [3.635, 3.089, 11.321], [0.019, 3.331, 2.49], [11.833, 5.494, 5.403], [9.061, 11.939, 1.27], [1.22, 12.702, 13.909], [4.512, 7.092, 0.964]], "Se": [[0.24, 0.729, 2.35], [9.404, 13.039, 12.34], [7.211, 10.212, 8.949], [4.116, 9.613, 7.009], [9.837, 10.22, 3.129], [8.424, 3.975, 13.579], [11.769, 2.223, 13.916], [10.065, 7.948, 14.34], [1.401, 9.02, 4.307], [10.699, 10.72, 9.7], [13.445, 13.753, 12.833], [9.936, 7.805, 7.442], [2.796, 3.606, 4.414], [0.497, 2.024, 6.888], [6.433, 0.665, 13.323], [4.06, 1.118, 1.866], [9.696, 14.326, 5.374], [12.725, 7.707, 10.102], [4.917, 10.524, 3.404], [5.41, 6.206, 13.142], [0.12, 2.488, 10.828], [1.988, 4.119, 0.859], [9.047, 7.379, 10.768], [8.6, 4.392, 8.413], [13.198, 5.783, 13.949], [3.484, 9.798, 0.278], [4.492, 7.022, 4.481], [7.28, 13.246, 2.742], [3.918, 8.888, 10.959], [11.998, 11.238, 0.246], [6.297, 1.928, 5.661], [8.673, 2.355, 2.731], [7.602, 8.946, 5.405], [10.628, 13.941, 1.716], [6.184, 6.851, 8.218], [4.43, 12.924, 9.467], [13.193, 11.734, 3.474], [0.573, 13.786, 9.433], [11.445, 4.537, 11.06], [5.565, 4.412, 2.006], [7.994, 5.288, 4.73], [6.132, 3.483, 10.674], [0.795, 12.058, 6.411], [9.268, 1.633, 11.129], [1.773, 7.236, 13.212], [6.86, 7.986, 1.775], [3.087, 5.392, 10.199], [0.906, 10.796, 12.118], [2.467, 0.087, 12.588], [6.388, 12.592, 6.146], [13.022, 8.204, 2.279], [14.38, 5.74, 4.852], [1.311, 7.556, 7.879], [2.284, 12.459, 2.871], [3.37, 1.926, 9.018], [5.984, 11.493, 12.563], [2.997, 0.34, 5.331], [10.866, 5.041, 1.965]], "Si": [[8.424, 6.636, 8.691], [6.276, 8.944, 7.307], [11.936, 10.213, 2.301], [3.545, 3.303, 2.282], [2.649, 12.561, 5.15], [10.671, 8.458, 9.524], [0.257, 7.75, 5.872], [1.127, 1.506, 9.008], [7.141, 13.372, 11.954], [14.276, 10.498, 5.052], [10.799, 3.988, 8.905], [12.844, 2.851, 7.025], [3.591, 6.81, 11.87], [12.509, 3.969, 0.725], [2.508, 9.336, 12.686], [9.035, 0.151, 3.185], [11.755, 6.86, 0.91], [5.779, 5.154, 4.224], [2.346, 0.273, 3.129], [6.27, 12.191, 8.394], [0.475, 0.301, 11.492], [10.265, 3.187, 12.463], [6.019, 8.6, 3.81], [4.599, 11.293, 5.547], [7.418, 2.425, 12.21], [8.19, 2.983, 4.886], [10.138, 2.06, 5.907]]}}, "structure_relaxed_by_dft": {"cubic_cell_side_angstrom": 14.462, "positions_angstrom": {"As": [[12.861, 9.185, 6.245], [4.802, 3.851, 5.921], [6.565, 14.137, 9.671], [12.845, 4.959, 7.941], [12.042, 2.922, 4.764], [11.066, 1.699, 8.162], [11.351, 9.438, 13.166]], "Sb": [[9.124, 10.452, 11.896], [4.293, 12.251, 0.11], [14.203, 9.488, 8.611], [3.68, 3.028, 11.176], [14.453, 3.367, 2.531], [11.885, 5.521, 5.498], [8.952, 11.895, 1.372], [1.232, 12.74, 13.936], [4.503, 7.053, 0.979]], "Se": [[0.276, 0.76, 2.43], [9.209, 12.976, 12.446], [7.204, 10.243, 8.972], [4.156, 9.584, 7.002], [9.892, 10.234, 3.244], [8.455, 3.947, 13.562], [11.824, 2.196, 14.012], [9.954, 7.932, 14.432], [1.436, 9.076, 4.24], [10.713, 10.767, 9.833], [13.272, 13.712, 12.55], [9.985, 7.913, 7.46], [2.843, 3.602, 4.487], [0.433, 1.8, 6.711], [6.327, 0.727, 13.286], [4.115, 1.14, 1.924], [9.749, 14.346, 5.407], [12.826, 7.741, 10.034], [4.988, 10.513, 3.399], [5.403, 6.132, 13.174], [0.12, 2.431, 10.588], [1.992, 4.143, 0.925], [9.194, 7.333, 10.797], [8.765, 4.429, 8.38], [13.14, 5.782, 13.991], [3.44, 9.79, 0.357], [4.501, 7.01, 4.512], [7.219, 13.26, 2.853], [3.881, 8.859, 11.02], [11.812, 11.293, 0.197], [6.321, 1.989, 5.897], [8.57, 2.346, 2.805], [7.649, 8.902, 5.421], [10.503, 13.94, 1.703], [6.276, 6.843, 8.272], [4.376, 13.035, 9.321], [13.268, 11.783, 3.344], [0.75, 13.697, 9.354], [11.54, 4.463, 11.121], [5.587, 4.424, 2.011], [8.01, 5.297, 4.783], [6.191, 3.5, 10.619], [0.792, 12.126, 6.34], [9.325, 1.565, 11.168], [1.793, 7.191, 13.289], [6.874, 7.935, 1.8], [3.105, 5.384, 10.205], [0.885, 10.786, 12.197], [2.328, 0.174, 12.594], [6.443, 12.562, 6.142], [13.064, 8.289, 2.148], [14.385, 5.81, 4.771], [1.344, 7.593, 7.806], [2.347, 12.478, 2.866], [3.394, 2.014, 8.796], [5.708, 11.551, 12.459], [3.131, 0.308, 5.358], [10.868, 5.083, 2.075]], "Si": [[8.533, 6.666, 8.704], [6.323, 8.929, 7.326], [11.92, 10.264, 2.265], [3.567, 3.318, 2.333], [2.706, 12.55, 5.149], [10.76, 8.508, 9.553], [0.278, 7.81, 5.803], [1.179, 1.41, 8.839], [6.963, 13.371, 11.957], [14.308, 10.561, 4.961], [10.938, 3.956, 8.951], [12.874, 2.77, 7.0], [3.59, 6.775, 11.911], [12.469, 3.986, 0.788], [2.484, 9.326, 12.775], [8.982, 0.146, 3.245], [11.711, 6.887, 0.942], [5.808, 5.155, 4.233], [2.388, 0.291, 3.17], [6.234, 12.209, 8.386], [0.376, 0.247, 11.384], [10.318, 3.123, 12.504], [6.049, 8.573, 3.832], [4.648, 11.268, 5.544], [7.442, 2.409, 12.17], [8.177, 2.988, 4.972], [10.139, 2.085, 5.953]]}}, "run_times": ["melt and quench on a learned NEP in LAMMPS, and an anneal on PET-MAD-S 1.6, 6 runs (96 to 101 atoms): 1,195 to 1,603 s each on 4 vCPUs (AMD EPYC).", "r²SCAN+rVV10 relaxation in VASP, 6 runs (96 to 101 atoms): 426 to 4,192 s each on 16 vCPUs (AMD EPYC, Intel Xeon).", "r²SCAN response to a field in VASP, with no result: 213 s on 16 vCPUs (AMD EPYC).", "r²SCAN+rVV10 elastic constants in VASP, 6 runs (96 to 101 atoms): 764 to 1,962 s each on 16 vCPUs (AMD EPYC, Intel Xeon).", "HSE06 levels in VASP, 4 runs (96 to 101 atoms): 135 to 1,228 s each on 16 vCPUs (AMD EPYC, Intel Xeon).", "r²SCAN optical spectrum in VASP, 4 runs (96 to 101 atoms): 395 to 827 s each on 16 vCPUs (AMD EPYC).", "r²SCAN response to a field in VASP, 3 runs (99 to 101 atoms): 1,166 to 2,087 s each on 16 vCPUs (AMD EPYC, Intel Xeon).", "r²SCAN+rVV10 force constants in VASP, 3 runs (99 to 101 atoms): 440 to 1,199 s each on 16 vCPUs (AMD EPYC, Intel Xeon)."]}